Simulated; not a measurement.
{"formula": "V2IBr3", "space_group": "C2/m", "property": "magnetic ordering temperature, exchange couplings and magnons", "method": {"name": "r²SCAN+U+rVV10 (U = 1 eV on V) fit to collinear orders' energies, with a classical Monte Carlo", "program": "The DFT code and UppASD 6.0.2", "known_error": "On oxides and fluorides with a U it was mostly too low, and came within a quarter of the measured ordering temperature for 7 of 9 in our first test but only 1 of 11 in a second, where it gave 0.1 to 2 times the measured one, and it was far too high for a ferromagnetic iodide."}, "notes": ["These values belong to the calculated collinear order, which may well not be the real one, and another order would have others.", "The couplings are from the energies of collinear orders, with the relaxed crystal held. 15 runs were made, in cells of up to 24 atoms. The k-meshes have 18 to 36 points.", "The model leaves out anisotropy, which can hold a collinear order against a small gain.", "The Curie–Weiss temperature is much rougher than an ordering temperature, and can have the wrong sign where couplings compete.", "A coupling's neighbours are the number of such pairs that an atom of its first site has, on average.", "With the same couplings, quantum spins S would have mean-field and Curie–Weiss temperatures (S + 1)/S times as large as these classical ones.", "With a U the couplings and magnons may still be too strong. Classical spins order too low, which can hide that in the temperature.", "An element's sites are numbered as they come in the structure.", "The values leave out spin–orbit coupling.", "The remaining notes are on the crystal's structure and ground state.", "In our tests on five chlorides and bromides, the gap in r²SCAN with a U was up to 1.5 eV too narrow.", "r²SCAN+U+rVV10 can choose the wrong magnetic order, or give one to a crystal that really has none."], "caution": "Some of these results are doubtful; see the notes after them.", "values": {"neel_temperature_K": 25, "mean_field_temperature_K": 67, "curie_weiss_temperature_K": -95, "model_keeps_the_order": false, "magnon_bandwidth_meV": null, "mean_spins_with_what_they_induce_μB": {"V1": 3.0, "V2": 3.0}, "chief_couplings": [{"pair": "V2–V2", "distance_Å": 3.76, "neighbours": 2, "spins": "opposed", "J_meV": -7.75}, {"pair": "V2–V2", "distance_Å": 3.89, "neighbours": 2, "spins": "parallel", "J_meV": -2.86}, {"pair": "V1–V1", "distance_Å": 3.81, "neighbours": 2, "spins": "opposed", "J_meV": -3.31}, {"pair": "V1–V1", "distance_Å": 3.89, "neighbours": 2, "spins": "parallel", "J_meV": -0.2}, {"pair": "V1–V1", "distance_Å": 6.76, "neighbours": 1, "spins": "opposed", "J_meV": 0.1}, {"pair": "V1–V2", "distance_Å": 3.87, "neighbours": 2, "spins": "opposed", "J_meV": -4.91}, {"pair": "V1–V2", "distance_Å": 6.56, "neighbours": 1, "spins": "parallel", "J_meV": -0.45}, {"pair": "V1–V2", "distance_Å": 6.62, "neighbours": 1, "spins": "parallel", "J_meV": -0.34}]}, "structure": {"cell": {"a": 16.692, "b": 3.892, "c": 13.172, "beta": 128.52}, "sites": [["V", "4i", 0.248, 0, 0.1227], ["V", "4i", 0.2507, 0, 0.6225], ["I", "4i", 0.1173, 0, 0.1906], ["Br", "4i", 0.1398, 0, 0.7053], ["Br", "4i", 0.3644, 0, 0.544], ["Br", "4i", 0.3632, 0, 0.0497]], "relaxed_in": "r²SCAN+U+rVV10 (U = 1 eV on V)", "starting_structure": "a guess, made by putting other elements into another crystal's structure, and relaxing or resizing it with learned potentials"}, "ground_state": {"method": "r²SCAN+U+rVV10", "program": "dft", "energy_above_hull_meV_per_atom": 14, "magnetic_order": "antiferromagnetic"}, "notes_on_the_results": {"notes": ["They are fitted to E = −Σ J e·e over pairs of unit vectors, so a positive J favours parallel spins. There are 8 couplings, out to 6.8 Å, which take in those of longer bonds. The fit has no separate term for 3 bonds within that reach, the shortest at 6.66 Å, so their couplings are either missing or taken in by others. The fit misses the energies by 0.02 meV per spin, where those energies span 21 meV per spin.", "All of one atom's couplings add up to: V1 +15.1, V2 +18.8 meV. In such a sum each counts as positive where it favours this order. In the model, parallel spins lie 21 meV per spin above this order, with the structure held.", "Cooled in UppASD, the model ends in another collinear order, 0.05 meV per spin below this order. That gain is 0.6% of the cooled state's energy. In that state the V1–V1 pairs at 6.76 Å that are opposed in this order have a mean cosine of +1.00.", "In a classical Monte Carlo (UppASD) the cooled state orders at 25 K, against 67 K in mean field. That state isn't the collinear order that was calculated, but is nearly level with it and has no net moment either, so its temperatures are taken for the crystal's. In one direction its order has next to no stiffness, since its layers or chains are hardly coupled or since couplings cancel, and a lone layer or chain of such spins never quite orders. So the Monte Carlo's figure is only an estimate: the temperature at which the order spreads across the finite sample that was simulated, or across one of its layers. Whether and where the real crystal orders would depend on its anisotropy and on quantum fluctuations, which are left out."]}, "run_times": {"this_property": ["r²SCAN+U+rVV10 single point, 4 runs (12 atoms, 36 k-points, spin-polarised): 16 to 24 s each on 4 vCPUs (Intel Xeon), summing to 79 s.", "r²SCAN+U+rVV10 single point, 11 runs (24 atoms, spin-polarised): from 7 s (24 k-points) to 33 s (18 k-points) on 16 vCPUs, summing to 3.2 min.", "UppASD, classical Heisenberg Monte Carlo temperature scan with the model's ground state (4 spins and 17 couplings per cell, supercells of some thousands of spins): 33 s on 16 vCPUs (Intel Xeon).", "Together these used 65 vCPU-minutes."]}}